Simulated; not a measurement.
{"material": "amorphous Al₂O₃", "defect": "interstitial Al", "method": "These results are calculated by density functional theory, in the hybrid HSE06 unless a key names another functional. The film is modelled by 6 periodic cells, with no surface, which were chosen from 8 for a low energy and a wide gap. First the learned potential PET-MAD-S 1.6 quenched them from the melt at about 60 K/ps, with springs to keep hot anions from pairing. r²SCAN then aged each by keeping whichever of over 100 local disturbances lowered it, and r²SCAN+rVV10 relaxed it to zero stress. Plain r²SCAN then relaxed its atoms once more. Each site is a random hollow of a cell. The film only relaxes about the defect, and isn't melted or annealed with it. The search can move the defect by a bond or more, and to another place at each charge. Our plane-wave PAW DFT code relaxed each charge at fixed volume and spin, first in r²SCAN (500 eV) from distorted starts and from the neighbouring charges' structures, and then in HSE06 (450 eV) from the best of those, at the k-point (¼, ¼, ¼), with Γ too for the band edges. Spin–orbit coupling and zero-point motion are left out. Charged cells have Kumagai and Oba's correction, and vertical levels that of Gake et al., both in our own code, with the film's dielectric constants from perturbation theory in r²SCAN, at Γ in one to three of its cells.", "known_error": "In our tests, mostly on vacancies, H and main-group guests in oxides and nitrides, a site's thermodynamic level in HSE06 moved by 0.05 eV in VASP at the same structures (root mean square), by 0.2 in a cell four times as large, and by 0.2 with 60% more starts, which moved a mean of six sites by 0.1. Most hardly moved, and a few by 1 eV or more. Those starts moved HSE06's vertical levels by 0.4 eV, and formation energies in both HSE06 and r²SCAN by 0.2, apart from two sites in Si₃N₄. Where we compared them, HSE06's gaps of such cells lay from about 1.5 eV under measured ones (SiO₂ and AlN) to about 1 over (Nb₂O₅), so whether a level near an edge is in a real film's gap isn't settled.", "check_against_measurements": "In HSE06, eleven vertical levels in amorphous oxides were 0.9 eV from measured absorption, photoemission and detrapping energies (root mean square), which misses our bar of 0.6, though an absorption also has the attraction that these leave out. The error in a change was 1.2 eV, against 2.1 for predicting none. HSE06's thermodynamic levels in two silicate glasses failed against redox potentials in melts: under 80% of pairs were in order, and changes were worse than predicting none. A melt compensates each charge and these cells don't, and the errors follow the defect's charge, by about 1 eV for each unit.", "definitions": "A level is the Fermi level at which two relaxed charges are equal in energy, whatever barrier lies between them. A vertical level keeps the atoms of its first charge, and has no attraction between electron and hole. Each method's edges are its own highest filled and lowest empty levels of the same cell with nothing added. They can be tail states, and they and the film's own traps can lie on the miscoordinated atoms that a fast quench leaves. U is the level at which a charge gains an electron less that at which it loses one. It is given only at sites where every carrier is on or beside the defect, so its mean needn't be the difference of the mean levels. A carrier counts as spread if under about half of it lies in a sphere of 15 atoms' volume. So small a cell can't hold a shallow, hydrogen-like state. A state with no unpaired electron is spin-restricted. Each method has its own state of each charge, which is the lowest that it found, except that one with a spread carrier has to be 0.7 eV lower to count, and one with a carrier trapped elsewhere 0.5 eV. Charges that weren't tried can be lower, as the film itself can trap further carriers. A bond is any contact within 0.45 Å of the covalent radii's sum that no third atom bridges at over 80°. Formation energies have the Fermi level at the method's own valence edge, and exchange atoms with fcc Al. They leave out what the glass itself gained, where undoing the defect shows a gain. An atom's spin or share is that in its Voronoi cell.", "charges_tried": ["+3", "+2", "+1"], "site": "1 of 6", "place_angstrom": [1.05, 8.39, 2.1], "the_host_cells_atoms_by_number_of_bonds_in_r2scan": {"Al": {"4": 16, "5": 25, "6": 3}, "O": {"3": 57, "4": 9}}, "structure_before_relaxing_made_from_the_r2scan_host": {"lattice_angstrom": [[10.449, 0.259, -0.019], [0.262, 10.756, 0.165], [-0.018, 0.166, 10.526]], "positions_angstrom": {"Al1": [6.58, 10.98, 6.12], "Al2": [1.52, 3.31, 2.31], "Al3": [10.37, 10.93, 10.51], "Al4": [8.77, 9.14, 6.63], "Al5": [0.96, 8.06, 4.69], "Al6": [7.98, 6.15, 5.68], "Al7": [7.41, 5.79, 0.95], "Al8": [1.61, 1.05, 4.25], "Al9": [8.69, 9.91, 3.99], "Al10": [6.87, 8.11, 9.58], "Al11": [3.22, 6.97, 6.41], "Al12": [0.59, 3.12, 9.96], "Al13": [7.49, 10.69, 8.89], "Al14": [1.97, 8.17, 0.34], "Al15": [7.81, 3.78, 6.49], "Al16": [9.69, 1.61, 2.25], "Al17": [3.84, 7.44, 8.91], "Al18": [6.01, 8.2, 6.85], "Al19": [8.77, 5.45, 8.91], "Al20": [4.64, 2.1, 4.0], "Al21": [2.36, 0.94, 8.54], "Al22": [9.95, 7.95, 9.27], "Al23": [9.3, 7.01, 3.03], "Al24": [0.28, 5.63, 0.72], "Al25": [6.92, 1.86, 1.5], "Al26": [3.53, 3.02, 10.41], "Al27": [8.29, 2.46, 8.82], "Al28": [2.07, 0.73, 1.0], "Al29": [0.48, 2.52, 6.94], "Al30": [1.43, 8.69, 7.69], "Al31": [2.34, 6.33, 3.1], "Al32": [4.79, 7.46, 1.51], "Al33": [3.37, 9.71, 3.6], "Al34": [5.03, 2.28, 7.23], "Al35": [3.55, 10.23, 6.75], "Al36": [7.92, 4.07, 3.42], "Al37": [2.69, 4.0, 5.0], "Al38": [4.94, 5.2, 5.42], "Al39": [5.03, 4.35, 2.28], "Al40": [3.0, 4.25, 7.91], "Al41": [9.11, 1.53, 5.36], "Al42": [6.05, 3.78, 9.64], "Al43": [5.94, 10.16, 3.1], "Al44": [8.3, 9.64, 1.15], "O45": [1.94, 4.58, 3.37], "O46": [7.37, 9.26, 7.85], "O47": [2.87, 2.28, 4.47], "O48": [5.61, 1.81, 5.51], "O49": [8.24, 3.07, 4.85], "O50": [7.26, 5.09, 9.97], "O51": [0.45, 1.38, 5.6], "O52": [5.01, 6.96, 5.99], "O53": [10.07, 8.86, 7.75], "O54": [2.48, 8.13, 3.67], "O55": [6.75, 4.95, 2.36], "O56": [8.8, 0.74, 9.12], "O57": [8.7, 5.3, 7.07], "O58": [3.09, 5.77, 5.11], "O59": [8.58, 5.74, 4.06], "O60": [0.42, 1.44, 0.49], "O61": [3.13, 1.2, 10.1], "O62": [4.38, 0.35, 3.52], "O63": [6.9, 3.4, 7.97], "O64": [2.2, 10.81, 2.81], "O65": [1.96, 10.34, 7.85], "O66": [0.55, 2.14, 3.14], "O67": [9.4, 3.76, 9.33], "O68": [7.03, 10.84, 1.94], "O69": [7.63, 7.79, 6.01], "O70": [8.44, 10.92, 6.26], "O71": [6.68, 4.94, 5.61], "O72": [0.93, 1.95, 8.52], "O73": [2.21, 3.86, 9.5], "O74": [0.57, 3.97, 1.0], "O75": [9.1, 6.2, 1.45], "O76": [1.55, 7.63, 6.25], "O77": [3.39, 8.48, 7.52], "O78": [3.28, 6.01, 8.01], "O79": [5.64, 2.51, 2.51], "O80": [9.16, 0.23, 1.28], "O81": [1.66, 3.81, 6.61], "O82": [7.11, 9.7, 10.31], "O83": [8.29, 7.22, 9.16], "O84": [4.59, 4.06, 4.02], "O85": [6.38, 7.2, 0.72], "O86": [4.09, 6.06, 2.31], "O87": [1.51, 6.75, 1.33], "O88": [4.86, 3.98, 0.5], "O89": [5.26, 9.76, 6.36], "O90": [4.51, 3.19, 8.81], "O91": [9.11, 2.58, 7.05], "O92": [0.46, 6.75, 3.66], "O93": [5.56, 7.6, 8.55], "O94": [9.7, 9.16, 10.57], "O95": [8.35, 2.8, 2.16], "O96": [4.81, 8.87, 2.59], "O97": [3.57, 1.15, 7.28], "O98": [8.56, 8.64, 2.68], "O99": [4.19, 3.9, 6.51], "O100": [6.98, 2.36, 10.28], "O101": [3.71, 7.99, 10.61], "O102": [1.62, 10.07, 10.91], "O103": [6.21, 0.95, 7.76], "O104": [2.65, 10.26, 5.2], "O105": [9.19, 0.72, 3.74], "O106": [2.79, 2.45, 1.48], "O107": [7.01, 10.05, 4.48], "O108": [9.82, 9.03, 5.05], "O109": [10.35, 6.18, 9.54], "O110": [1.44, 7.9, 9.27], "Al111": [1.05, 8.39, 2.1]}}, "gap_in_hse06_ev": 5.67, "gap_in_r2scan_ev": 4.57, "levels": [{"charges": "+3/+2", "above_valence_edge_in_hse06_ev": 4.12, "below_conduction_edge_in_hse06_ev": 1.55, "above_valence_edge_in_r2scan_ev": 3.12}, {"charges": "+2/+1", "above_valence_edge_in_hse06_ev": 2.92, "below_conduction_edge_in_hse06_ev": 2.75, "above_valence_edge_in_r2scan_ev": 2.2}, {"charges": "+3/+1", "above_valence_edge_in_hse06_ev": 3.52, "below_conduction_edge_in_hse06_ev": 2.15, "above_valence_edge_in_r2scan_ev": 2.66}], "vertical_levels": [{"from_charge": "+2", "to_charge": "+3", "above_valence_edge_in_hse06_ev": 0.63, "below_conduction_edge_in_hse06_ev": 5.04}, {"from_charge": "+2", "to_charge": "+1", "above_valence_edge_in_hse06_ev": 4.42, "below_conduction_edge_in_hse06_ev": 1.25}, {"from_charge": "+1", "to_charge": "+2", "above_valence_edge_in_hse06_ev": 1.32, "below_conduction_edge_in_hse06_ev": 4.35}], "u_by_charge_in_hse06_ev": {"+2": -1.2}, "states_in_hse06": [{"charge": "+3", "unpaired_electrons": 0, "lowest_of_the_charges_tried_at_fermi_levels": "below 3.52 eV", "formation_energy_in_r2scan_ev": -6.34, "correction_included_in_hse06_ev": 2.03, "bonds_of_the_added_Al": "O at 1.71, O at 1.74, O at 1.76, O at 1.81 Å", "unpaired_electrons_tried_in_either_method": [0], "starts": {"HSE06": 1, "r²SCAN": 9}, "largest_force_ev_per_angstrom": 0.031, "relaxed_positions_of_atoms_that_moved_over_0.15_angstrom": {"Al2": [1.53, 3.18, 2.39], "Al3": [10.38, 11.3, 10.21], "Al4": [8.82, 9.1, 6.85], "Al5": [0.96, 8.5, 4.72], "Al8": [1.52, 1.0, 4.48], "Al9": [8.55, 9.93, 4.29], "Al14": [2.14, 8.79, -0.04], "Al16": [9.71, 1.41, 2.2], "Al21": [2.18, 0.84, 8.52], "Al22": [10.38, 7.78, 9.4], "Al23": [9.03, 7.17, 3.03], "Al24": [0.27, 5.43, 0.88], "Al28": [2.15, 0.87, 1.0], "Al29": [0.34, 2.63, 6.98], "Al30": [1.5, 8.8, 7.6], "Al31": [2.75, 5.92, 3.25], "Al33": [3.29, 9.53, 3.15], "Al35": [3.8, 10.22, 6.99], "Al37": [2.68, 3.88, 5.19], "Al43": [5.82, 10.26, 3.07], "Al44": [8.1, 9.82, 1.39], "O45": [1.83, 4.35, 3.62], "O47": [2.85, 2.13, 4.69], "O51": [0.31, 1.58, 5.57], "O53": [10.18, 8.89, 7.98], "O54": [2.54, 7.84, 3.33], "O55": [6.87, 4.86, 2.31], "O62": [4.06, 0.32, 3.32], "O64": [2.39, 9.86, 1.58], "O65": [2.03, 10.44, 7.2], "O66": [0.88, 1.58, 2.9], "O68": [6.92, 11.0, 1.91], "O74": [0.45, 3.76, 1.14], "O76": [1.67, 7.77, 6.12], "O80": [9.3, 0.02, 1.08], "O82": [7.37, 9.64, 10.38], "O83": [8.57, 7.28, 9.37], "O86": [4.31, 5.95, 2.33], "O87": [1.64, 6.11, 1.74], "O92": [0.12, 7.61, 3.4], "O94": [10.92, 8.57, 11.06], "O97": [3.65, 1.09, 7.48], "O98": [8.23, 8.76, 2.81], "O102": [1.45, 10.34, 9.66], "O104": [1.97, 10.01, 4.37], "O107": [6.84, 10.28, 4.46], "O108": [9.77, 9.1, 5.31], "O109": [10.53, 6.01, 9.65], "O110": [1.79, 7.83, 9.09], "Al111": [1.22, 7.75, 2.1]}}, {"charge": "+2", "unpaired_electrons": 1, "carriers": "on or beside the defect", "formation_energy_in_r2scan_ev": -3.23, "correction_included_in_hse06_ev": 1.17, "bonds_of_the_added_Al": "O at 1.81, O at 1.81, O at 2.01, O at 2.02 Å", "atoms_with_most_spin": [{"atom": "Al111", "spin": 0.43}, {"atom": "Al5", "spin": 0.14, "from_the_added_atom_angstrom": 2.7, "bonds": "O at 1.72, O at 1.74, O at 1.78, O at 1.98 Å"}, {"atom": "O54", "spin": 0.1, "from_the_added_atom_angstrom": 2.0, "bonds": "Al at 1.88, Al at 1.98, Al at 2.01, Al at 2.09 Å"}], "other_minima": [{"uncorrected_energy_over_this_in_hse06_ev": 0.21, "unpaired_electrons": 1}], "unpaired_electrons_tried_in_either_method": [1], "starts": {"HSE06": 2, "r²SCAN": 18}, "largest_force_ev_per_angstrom": 0.037, "relaxed_positions_of_atoms_that_moved_over_0.15_angstrom": {"Al4": [8.71, 9.09, 6.76], "Al9": [8.64, 9.8, 4.1], "Al14": [2.08, 7.92, 0.31], "Al16": [9.54, 1.58, 2.52], "Al28": [2.19, 0.8, 0.93], "Al33": [3.52, 9.77, 3.62], "O54": [2.33, 8.34, 3.38], "O56": [8.74, 0.77, 9.26], "O58": [3.03, 5.87, 4.98], "O60": [0.61, 1.26, 0.21], "O68": [7.26, 10.93, 1.98], "O72": [0.99, 2.05, 8.38], "O74": [0.53, 3.83, 0.97], "O76": [1.6, 7.78, 6.17], "O80": [9.6, 0.05, 1.53], "O102": [1.65, 9.78, 11.25], "O105": [9.11, 0.64, 3.91], "O108": [9.66, 8.86, 5.16], "Al111": [1.02, 9.54, 2.42]}}, {"charge": "+1", "unpaired_electrons": 0, "carriers": "on or beside the defect", "lowest_of_the_charges_tried_at_fermi_levels": "above 3.52 eV", "formation_energy_in_r2scan_ev": -1.02, "correction_included_in_hse06_ev": 0.36, "bonds_of_the_added_Al": "O at 1.86, O at 1.88, O at 1.99, Al at 2.55 Å", "Al_atoms_that_moved_over_1.2_angstrom_and_may_have_moved_the_defect": 1, "unpaired_electrons_tried_in_either_method": [0, 2], "starts": {"HSE06": 1, "r²SCAN": 30}, "largest_force_ev_per_angstrom": 0.021, "relaxed_positions_of_atoms_that_moved_over_0.15_angstrom": {"Al4": [8.7, 9.06, 6.74], "Al5": [0.88, 8.21, 4.55], "Al9": [8.69, 9.78, 4.08], "Al14": [2.04, 7.96, 0.34], "Al16": [9.49, 1.63, 2.53], "Al28": [2.19, 0.76, 0.92], "Al33": [3.53, 9.68, 3.62], "Al36": [7.85, 4.15, 3.52], "Al41": [9.05, 1.49, 5.49], "O54": [2.61, 8.12, 3.57], "O60": [0.62, 1.27, 0.18], "O66": [0.57, 1.99, 3.06], "O68": [7.22, 10.94, 1.97], "O69": [7.52, 7.75, 6.15], "O72": [0.99, 2.05, 8.37], "O76": [1.56, 7.8, 6.13], "O80": [9.51, 0.15, 1.47], "O102": [1.59, 9.82, 11.26], "O105": [9.03, 0.68, 3.9], "O108": [9.62, 8.79, 5.17], "Al111": [0.85, 9.65, 2.45]}}]}